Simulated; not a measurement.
{"material": "amorphous SrTiO₃", "defect": "electrons trapped by the film itself, singly and as a closed-shell pair", "method": "These results are calculated by density functional theory, in the hybrid HSE06 unless a key names another functional. The film is modelled by 6 periodic cells, with no surface, which were chosen from 8 for a low energy and a wide gap. First the learned potential PET-MAD-S 1.6 quenched them from the melt at about 60 K/ps, with springs to keep hot anions from pairing. r²SCAN then aged each by keeping whichever of over 100 local disturbances lowered it, and r²SCAN+rVV10 relaxed it to zero stress. Plain r²SCAN then relaxed its atoms once more. Each site is one cell, with the deepest trap that was found in it at each charge. A pair can lie elsewhere than a single carrier, or switch several bonds, so U needn't be one trap's. Our plane-wave PAW DFT code relaxed each charge at fixed volume and spin, first in r²SCAN (500 eV) from distorted starts and from the neighbouring charges' structures, and then in HSE06 (450 eV) from the best of those, at Γ. Spin–orbit coupling and zero-point motion are left out. Charged cells have Kumagai and Oba's correction, and vertical levels that of Gake et al., both in our own code, with the film's dielectric constants from perturbation theory in r²SCAN, at Γ in one to three of its cells.", "known_error": "In our tests, mostly on vacancies, H and main-group guests in oxides and nitrides, a site's thermodynamic level in HSE06 moved by 0.05 eV in VASP at the same structures (root mean square), by 0.2 in a cell four times as large, and by 0.2 with 60% more starts, which moved a mean of six sites by 0.1. Most hardly moved, and a few by 1 eV or more. Those starts moved HSE06's vertical levels by 0.4 eV, and formation energies in both HSE06 and r²SCAN by 0.2, apart from two sites in Si₃N₄. Where we compared them, HSE06's gaps of such cells lay from about 1.5 eV under measured ones (SiO₂ and AlN) to about 1 over (Nb₂O₅), so whether a level near an edge is in a real film's gap isn't settled.", "check_against_measurements": "In HSE06, eleven vertical levels in amorphous oxides were 0.9 eV from measured absorption, photoemission and detrapping energies (root mean square), which misses our bar of 0.6, though an absorption also has the attraction that these leave out. The error in a change was 1.2 eV, against 2.1 for predicting none. HSE06's thermodynamic levels in two silicate glasses failed against redox potentials in melts: under 80% of pairs were in order, and changes were worse than predicting none. A melt compensates each charge and these cells don't, and the errors follow the defect's charge, by about 1 eV for each unit.", "definitions": "A level is the Fermi level at which two relaxed charges are equal in energy, whatever barrier lies between them. A vertical level keeps the atoms of its first charge, and has no attraction between electron and hole. Each method's edges are its own highest filled and lowest empty levels of the same cell with nothing added. They can be tail states, and they and the film's own traps can lie on the miscoordinated atoms that a fast quench leaves. U is the level at which a charge gains an electron less that at which it loses one. A carrier counts as spread if under about half of it lies in a sphere of 15 atoms' volume. So small a cell can't hold a shallow, hydrogen-like state. A state with no unpaired electron is spin-restricted. Each method has its own state of each charge, which is the lowest that it found, except that one with a spread carrier has to be 0.7 eV lower to count. Charges that weren't tried can be lower, as the film itself can trap further carriers. A bond is any contact within 0.45 Å of the covalent radii's sum that no third atom bridges at over 80°. An atom's spin or share is that in its Voronoi cell.", "charges_tried": ["0", "−1", "−2"], "site": "5 of 6", "the_host_cells_atoms_by_number_of_bonds_in_r2scan": {"O": {"3": 14, "4": 40, "5": 9}, "Sr": {"4": 1, "6": 6, "7": 7, "8": 6, "9": 1}, "Ti": {"4": 6, "5": 13, "6": 2}}, "structure_before_relaxing_made_from_the_r2scan_host": {"lattice_angstrom": [[11.443, -0.013, 0.258], [-0.013, 11.755, 0.072], [0.257, 0.072, 11.609]], "positions_angstrom": {"O1": [4.34, 10.7, 6.06], "O2": [10.45, 4.38, 7.24], "O3": [7.35, 6.31, 5.52], "O4": [7.65, 3.07, 11.07], "O5": [8.43, 11.63, 3.08], "O6": [7.94, 4.73, 8.48], "O7": [0.7, 8.06, 2.17], "O8": [5.87, 0.9, 9.44], "O9": [1.6, 5.86, 6.23], "O10": [5.64, 9.7, 1.68], "O11": [1.73, 10.76, 7.33], "O12": [8.86, 8.79, 3.14], "O13": [4.1, 3.38, 1.82], "O14": [6.1, 6.74, 1.42], "O15": [4.25, 10.27, 8.9], "O16": [2.01, 8.02, 4.52], "O17": [1.62, 9.99, 0.01], "O18": [11.07, 3.3, 2.22], "O19": [4.12, 8.38, 11.64], "O20": [3.61, 1.68, 7.8], "O21": [8.29, 1.1, 8.62], "O22": [6.29, 0.63, 0.4], "O23": [1.92, 2.21, 3.44], "O24": [10.92, 5.05, 10.88], "O25": [8.32, 4.06, 1.99], "O26": [9.1, 7.48, 9.55], "O27": [6.93, 8.7, 7.88], "O28": [6.78, 1.25, 5.83], "O29": [1.42, 7.29, 11.26], "O30": [10.83, 2.08, 9.35], "O31": [1.5, 4.2, 8.92], "O32": [3.28, 1.31, 10.6], "O33": [2.77, 9.96, 2.52], "O34": [6.41, 3.87, 4.33], "O35": [11.38, 11.18, 10.35], "O36": [10.83, 11.77, 7.63], "O37": [3.12, 6.99, 1.96], "O38": [9.72, 2.62, 4.62], "O39": [10.05, 9.52, 0.48], "O40": [3.29, 8.16, 7.22], "O41": [9.75, 6.94, 1.4], "O42": [9.05, 0.6, 10.99], "O43": [6.82, 9.38, 10.59], "O44": [9.16, 10.25, 9.05], "O45": [3.76, 3.14, 5.32], "O46": [4.75, 3.79, 9.49], "O47": [4.45, 5.95, 5.08], "O48": [1.23, 6.91, 8.7], "O49": [-0.01, 8.61, 6.85], "O50": [5.95, 3.65, 6.85], "O51": [1.03, 10.86, 4.77], "O52": [1.07, 2.55, 6.78], "O53": [9.89, 10.51, 5.44], "O54": [0.07, 0.87, 0.72], "O55": [2.14, 4.75, 11.5], "O56": [11.34, 10.33, 2.57], "O57": [6.95, 10.01, 5.02], "O58": [4.85, 1.55, 3.76], "O59": [4.7, 8.03, 3.62], "O60": [6.16, 5.99, 10.2], "O61": [2.41, 4.99, 3.53], "O62": [5.42, 6.05, 7.55], "O63": [10.15, 5.37, 3.9], "Sr64": [5.04, 10.84, 3.7], "Sr65": [5.62, 8.16, 5.9], "Sr66": [10.92, 0.76, 3.5], "Sr67": [7.92, 6.43, 3.09], "Sr68": [4.25, 5.22, 0.27], "Sr69": [1.53, 0.77, 8.87], "Sr70": [3.31, 4.34, 7.3], "Sr71": [9.17, 6.46, 7.28], "Sr72": [0.46, 4.13, 4.95], "Sr73": [6.42, 2.5, 1.97], "Sr74": [8.48, 2.77, 6.85], "Sr75": [2.6, 0.95, 5.59], "Sr76": [4.97, 7.93, 9.34], "Sr77": [6.53, 11.28, 7.51], "Sr78": [7.78, 10.48, 0.9], "Sr79": [8.44, 5.74, 11.17], "Sr80": [11.22, 8.72, 9.87], "Sr81": [4.69, 10.92, 11.26], "Sr82": [1.95, 2.4, 0.84], "Sr83": [0.48, 5.67, 1.74], "Sr84": [10.16, 2.73, 11.69], "Ti85": [7.4, 1.41, 10.54], "Ti86": [1.54, 7.42, 6.98], "Ti87": [4.41, 1.97, 9.35], "Ti88": [3.33, 3.31, 3.5], "Ti89": [9.64, 3.79, 3.23], "Ti90": [9.81, 0.26, 9.21], "Ti91": [7.98, 8.91, 9.33], "Ti92": [11.54, 3.4, 8.27], "Ti93": [1.34, 9.54, 3.39], "Ti94": [11.37, 10.42, 6.56], "Ti95": [3.36, 10.01, 7.39], "Ti96": [6.2, 4.89, 8.77], "Ti97": [5.63, 2.43, 5.22], "Ti98": [8.51, 10.29, 4.24], "Ti99": [2.12, 8.31, 0.69], "Ti100": [4.94, 8.05, 1.75], "Ti101": [3.2, 6.8, 3.87], "Ti102": [0.03, 10.91, 0.3], "Ti103": [1.11, 5.52, 10.19], "Ti104": [10.31, 8.51, 1.99], "Ti105": [5.98, 5.17, 5.72]}}, "gap_in_hse06_ev": 4.97, "gap_in_r2scan_ev": 3.64, "levels": [{"charges": "0/−1", "above_valence_edge_in_hse06_ev": 4.18, "below_conduction_edge_in_hse06_ev": 0.79, "above_valence_edge_in_r2scan_ev": 3.64}, {"charges": "−1/−2", "above_valence_edge_in_hse06_ev": 5.3, "below_conduction_edge_in_hse06_ev": -0.34, "above_valence_edge_in_r2scan_ev": 4.11, "notes_on_hse06": ["Here it lies above the conduction edge, so charge −2 is at best metastable."]}, {"charges": "0/−2", "above_valence_edge_in_hse06_ev": 4.74, "below_conduction_edge_in_hse06_ev": 0.22, "above_valence_edge_in_r2scan_ev": 3.87}], "vertical_levels": [{"from_charge": "−1", "to_charge": "0", "above_valence_edge_in_hse06_ev": 2.92, "below_conduction_edge_in_hse06_ev": 2.04}, {"from_charge": "−2", "to_charge": "−1", "above_valence_edge_in_hse06_ev": 3.87, "below_conduction_edge_in_hse06_ev": 1.1}], "u_by_charge_in_hse06_ev": {"−1": 1.12}, "states_in_hse06": [{"charge": "0", "unpaired_electrons": 0, "lowest_of_the_charges_tried_at_fermi_levels": "below 4.18 eV", "unpaired_electrons_tried_in_either_method": [0], "starts": {"HSE06": 1, "r²SCAN": 2}, "largest_force_ev_per_angstrom": 0.03}, {"charge": "−1", "unpaired_electrons": 1, "carriers": "bound", "lowest_of_the_charges_tried_at_fermi_levels": "above 4.18 eV", "correction_included_in_hse06_ev": 0.1, "atoms_with_most_spin": [{"atom": "Ti101", "spin": 0.88, "bonds": "O at 1.90, O at 2.03, O at 2.04, O at 2.06, O at 2.13 Å"}], "other_minima": [{"uncorrected_energy_over_this_in_hse06_ev": 0.08, "unpaired_electrons": 1}, {"uncorrected_energy_over_this_in_hse06_ev": 0.21, "unpaired_electrons": 1}], "unpaired_electrons_tried_in_either_method": [1], "starts": {"HSE06": 6, "r²SCAN": 8}, "largest_force_ev_per_angstrom": 0.024, "relaxed_positions_of_atoms_that_moved_over_0.15_angstrom": {"O16": [1.89, 8.17, 4.63], "O58": [5.06, 1.43, 3.72]}}, {"charge": "−2", "unpaired_electrons": 0, "carriers": "bound", "correction_included_in_hse06_ev": 0.4, "trapped_pairs": [{"what": "a pair of electrons", "mainly_on": [{"atom": "Ti101", "share": 0.37, "bonds": "O at 1.99, O at 2.02, O at 2.06, O at 2.09, O at 2.13, O at 2.23 Å"}, {"atom": "Ti86", "share": 0.34, "bonds": "O at 1.83, O at 1.93, O at 2.03, O at 2.10, O at 2.21 Å"}]}], "unpaired_electrons_tried_in_either_method": [0], "starts": {"HSE06": 1, "r²SCAN": 13}, "largest_force_ev_per_angstrom": 0.019, "relaxed_positions_of_atoms_that_moved_over_0.15_angstrom": {"O1": [4.54, 10.82, 6.25], "O3": [7.41, 6.38, 5.65], "O5": [8.16, 11.48, 3.22], "O7": [0.41, 8.04, 2.22], "O9": [1.84, 5.86, 5.91], "O10": [5.43, 9.87, 1.97], "O11": [1.81, 10.88, 7.24], "O12": [8.74, 8.68, 3.12], "O14": [5.75, 6.93, 1.92], "O15": [4.02, 10.35, 9.15], "O16": [1.54, 8.19, 4.69], "O17": [1.41, 9.97, -0.04], "O19": [4.01, 8.44, 11.81], "O21": [8.37, 1.26, 8.62], "O24": [10.94, 5.05, 10.7], "O27": [6.71, 8.75, 8.1], "O31": [1.54, 4.05, 8.93], "O33": [2.5, 9.75, 2.36], "O34": [6.51, 4.0, 4.39], "O35": [11.23, 11.08, 10.28], "O37": [2.84, 7.11, 2.15], "O39": [9.89, 9.46, 0.43], "O40": [3.36, 8.35, 7.31], "O41": [9.56, 6.84, 1.34], "O43": [6.8, 9.28, 10.79], "O44": [8.79, 10.42, 8.97], "O48": [1.41, 6.75, 8.63], "O49": [0.05, 8.72, 6.98], "O53": [10.04, 10.38, 5.35], "O56": [11.13, 10.37, 2.51], "O57": [7.17, 9.89, 5.3], "O58": [4.96, 1.71, 3.66], "O59": [4.31, 8.23, 4.0], "O60": [6.11, 5.98, 10.37], "Sr64": [5.58, 11.16, 3.99], "Sr67": [7.79, 6.34, 3.13], "Sr68": [4.14, 5.53, 0.59], "Sr69": [1.58, 0.63, 9.05], "Sr73": [6.33, 2.61, 1.81], "Sr76": [4.82, 7.96, 9.5], "Sr77": [6.77, 11.32, 7.52], "Sr78": [7.63, 10.47, 0.99], "Sr79": [8.57, 5.73, 11.04], "Sr80": [11.38, 8.6, 9.83], "Sr81": [4.62, 10.93, 11.46], "Ti86": [1.75, 7.55, 6.6], "Ti93": [1.12, 9.53, 3.39], "Ti95": [3.44, 10.17, 7.5], "Ti96": [6.17, 4.94, 8.91], "Ti98": [8.6, 10.14, 4.29], "Ti99": [2.03, 8.33, 0.81], "Ti100": [4.6, 8.25, 2.2], "Ti101": [2.92, 6.74, 4.35], "Ti102": [-0.12, 10.86, 0.29], "Ti104": [10.12, 8.41, 1.9]}}]}